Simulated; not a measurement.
{"formula": "DyCu4In", "space_group": "F-43m", "property": "electric field gradients and quadrupole couplings", "method": {"name": "r²SCAN", "program": "our DFT code", "known_error": "In our tests on 74 crystals, 83 quadrupole couplings of various elements lay typically 10% from the measured ones, and within 25% four times in five, though small ones can be far off."}, "notes": ["The gradients are for atoms at rest. Vzz is the tensor's principal value of largest size. A coupling is the size of eQVzz/h, for the isotope's tabulated quadrupole moment Q (Stone, IAEA, INDC(NDS)-0833, 2021).", "Spin–orbit coupling is left out, which can move the gradients at and beside In. In our tests it moved some heavy elements' by next to nothing, and Bi's in Bi₂Se₃ by over half.", "In our tests on five metals of lanthanides with 4f in the core, each relaxed in both codes, our DFT code's and VASP's gradients at atoms other than the lanthanide and Pt differed by up to a quarter, and small ones and their asymmetries by more.", "Any hyperfine field from the 4f moments of Dy is left out.", "The remaining notes are on the crystal's structure and ground state.", "Dy is calculated as trivalent, with its 4f electrons held in the core, so their moment and levels are left out. Its PAW file is pslibrary's, regenerated with an added f projector that was set by agreement with VASP."], "structure": {"cell": {"a": 7.162}, "sites": [["Dy", "4a", 0, 0, 0], ["Cu", "16e", 0.6246, 0.6246, 0.6246], ["In", "4c", 0.25, 0.25, 0.25]], "relaxed_in": "r²SCAN", "starting_structure": "a calculated one from the Materials Project"}, "values": {"sites": {"Dy": {"Vzz_1e21_V_per_m2": 0.0}, "Cu": {"Vzz_1e21_V_per_m2": -5.54, "asymmetry": 0.0, "Vzz_axis": "along ⟨111⟩", "isotope": "63Cu", "quadrupole_coupling_size_MHz": 29.5, "highest_NQR_line_MHz": 14.7}, "In": {"Vzz_1e21_V_per_m2": 0.0}}}, "ground_state": {"method": "r²SCAN", "program": "our DFT code", "energy_above_hull_meV_per_atom": 0, "magnetic_order_without_4f_moments": "none"}, "notes_on_the_results": {"notes": ["Among the atoms of Cu, Vzz lies along 4 different directions.", "By Löwdin's projections, Cu's d orbitals hold 9.75 electrons, and dxy + dx²−y² − (dxz + dyz)/2 − dz² is −0.02, with z along the axis of Vzz. These counts move charge from anions to cations, so they compare only between sites with like neighbours, and to about 0.03 electron. A positive imbalance makes Vzz more positive, but uneven p orbitals, which aren't counted, often outweigh it."]}, "run_times": {"this_property": ["Our DFT code, r²SCAN single point with electric field gradients, 2 runs (6 atoms): 17 s (2,000 k-points) and 29 s (16×16×16 k-mesh) on 4 vCPUs (AMD EPYC).", "Our DFT code, r²SCAN single point (6 atoms, 1,024 k-points): 17 s on 4 vCPUs (AMD EPYC).", "Together these used 4.2 vCPU-minutes."]}}